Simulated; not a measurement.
{"property": "core-level binding energies and their shifts (XPS)", "surface": "bare Cu(111)", "species": "NF2 (nitrogen difluoride), adsorbed whole. Its N is bonded to 2 Cu of the surface.", "structure_from": "r²SCAN+rVV10 in our DFT code relaxed it, after a search with a learned potential. It's the lowest structure found in which the adsorbate stays whole, and its reactions, which may lead lower, weren't searched for. In that functional it lies at -1.14 eV from the clean slab and the free adsorbate.", "series": ["Core levels after adsorption of NF2 on the metals, nitrides and oxides that meet in selective deposition, changing the surface"], "slab": "The slab was cut from the bulk crystal, with 4 atomic layers. The lowest 2 are held at the bulk's places. Here its cell has 64 Cu, N and 2 F in all, on 0.88 nm², which makes 1.14 of the added species per nm².", "definition": "A binding energy is the energy that takes one electron out of that atom's core shell, with the other electrons relaxed and the nuclei held, as in the main line of an X-ray photoelectron spectrum (XPS). It counts from the Fermi level. For a shift from a gas, the clean face's work function is added. A shift is this line less the other, so that a positive one is a higher binding energy. Its initial-state part is the change in the depth of the shell's Kohn–Sham level without a hole, and its final-state part is the rest, which is negative where the hole is better screened. Satellites, multiplets and vibrations are left out.", "method": "Plane-wave PAW DFT in VASP 6.6.1, in r²SCAN, RPBE and PBEsol, all on that one structure, with a cutoff of 450 eV, real-space projectors, Gaussian smearing of 0.15 eV, a shifted 4×4 mesh, and the Coulomb kernel cut off across the vacuum. The PAW files are Cu, N_GW and F. Each energy is the difference of two self-consistent total energies, with and without the hole (ΔSCF). The hole is spherical and has no spin, and the rest of the core is frozen. The runs have no spin. The electron goes to the Fermi level. Our own classical correction, for a charge and its mirror image with the calculated dipole, takes out the repulsion of the hole's periodic images. Charges are Bader's, from critic2, and count the hole's own. They're only a rough guide to a shift, since a hole makes its atom's basin swell, and the border between two atoms of one element moves easily. So a species' gain of Bader electrons overstates what the hole draws from the slab, most of all where its atom is bonded to the surface. A bond here is a distance within about 0.4 Å of the sum of two covalent radii.", "scale": "The calculation gives only differences, so each functional is made to match one measured line of each element, which no shift depends on: N 1s at 405.52 eV in NH3 gas (as given by Jana and Herbert, 2023); F 1s at 694.31 eV in HF gas (as given by Beach, 1985); Cu 2p3/2 at 932.7 eV from the Fermi level in copper (as given by the X-Ray Data Booklet).", "known_errors": "Our lab check was on faces of metals, clean and with atoms or small molecules. r²SCAN missed 19 measured shifts of the substrate's own top atoms by 0.07 eV on average, or 20% of their mean size (RPBE by 0.06 eV and PBEsol by 0.06 eV), and by 0.1 at most, and had the right sign in 15 of the 15 of 0.2 eV or more. It missed 34 binding energies by 0.20 eV on average, or 0.05% (RPBE by 0.26 eV and PBEsol by 0.27 eV), and by 0.7 at most. In a change of those from one species or surface to another it missed by 0.29 eV, or 23% of the changes' mean size. That met our own marks. It had no case like this one, with such a species on this sort of substrate, so these values' errors may be larger. On the molecules by which we chose the PAW files, r²SCAN's shifts differed on average from those of all-electron PySCF, whose whole core relaxes, by 0.04 eV for N (1%; 8 molecules; 0.02 eV in the final-state part alone), 0.03 eV for F (3%; 8 molecules; 0.01 eV in the final-state part alone) and 0.09 eV for Cu (16%; 3 molecules; 0.10 eV in the final-state part alone). In tests on Al, Cu or Ru, a line moved by 0.02 eV on average and 0.07 at most with the holes twice as far apart, at the same coverage (6 holes, in PBEsol); by 0.01 eV on average and 0.02 at most with a finer k-mesh (6 holes, in PBEsol); by 0.04 eV on average and 0.14 at most with a cutoff of 600 eV and exact projectors (6 holes, in r²SCAN). At the top of a tall species the holes' distance moved one by 0.11 eV. No thicker slab of a metal was tested. No shift of a surface species from a free molecule was checked against measurements, and such a one also has the error of the face's vacuum level. The lines are for this coverage, and include the field of the species in the other cells. In three PBEsol tests outside metals, a quarter of the coverage moved a line by 0.14 to 0.37 eV, or 14 to 27% of the species' change to the vacuum level. A line also depends on its structure: bonds 0.02 Å shorter moved one molecule's Hf 4f by 0.22 eV.", "substrate": {"about": "Its own lines are of a hole in a supercell of 64 atoms of the bulk crystal, at the slab's calculated lattice. The scales' crystals have lattices of their own, so even a pure metal's line can differ a little from the one that sets its scale.", "binding_energy_eV": {"Cu 2p3/2": {"r²SCAN": 932.8, "RPBE": 932.81, "PBEsol": 932.81}}, "clean_face's_work_function_eV": {"r²SCAN": 4.85, "RPBE": 4.61, "PBEsol": 4.92}, "work_function_with_the_species_in_r²SCAN_eV": 5.22}, "lines": [{"line": "N 1s", "atom": "N1", "which_is": "N in NF2, bonded to 2 F, and to 2 Cu of the surface", "atoms_like_it_with_itself": 1, "bond_lengths_ang": {"F": [1.41, 1.46], "surface Cu": [1.95, 1.95]}, "height_over_the_clean_face's_outermost_heavy_atom_ang": 1.5, "binding_energy_eV": {"r²SCAN": 400.72, "RPBE": 400.61, "PBEsol": 400.83}, "shifts": [{"from": "free NH3's N bonded to 3 H", "eV": {"r²SCAN": 0.05, "RPBE": -0.3, "PBEsol": 0.23}, "initial-state_part_in_r²SCAN_eV": 5.14, "final-state_part_in_r²SCAN_eV": -5.09}], "in_r²SCAN": {"bader_charge_without_and_with_the_hole_e": [0.07, -0.11], "species'_gain_of_bader_electrons_with_the_hole": 0.88, "correction_for_the_hole's_images_already_included_eV": 0.0}}, {"line": "F 1s", "atom": "F2", "which_is": "F in NF2, bonded to N", "atoms_like_it_with_itself": 2, "bond_lengths_ang": {"N": [1.46]}, "height_over_the_clean_face's_outermost_heavy_atom_ang": 2.3, "binding_energy_eV": {"r²SCAN": 684.44, "RPBE": 684.42, "PBEsol": 684.48}, "shifts": [{"from": "free HF's F bonded to H", "eV": {"r²SCAN": -5.02, "RPBE": -5.29, "PBEsol": -4.91}, "initial-state_part_in_r²SCAN_eV": 1.0, "final-state_part_in_r²SCAN_eV": -6.02}], "in_r²SCAN": {"bader_charge_without_and_with_the_hole_e": [-0.38, 0.08], "species'_gain_of_bader_electrons_with_the_hole": 0.68, "range_of_the_like_atoms'_initial-state_shifts_from_this_one_eV": [0.0, 0.12], "correction_for_the_hole's_images_already_included_eV": -0.02}}, {"line": "Cu 2p3/2", "atom": "Cu3", "which_is": "surface Cu bonded to 9 Cu, and to N of the species", "atoms_like_it_with_itself": 2, "bond_lengths_ang": {"Cu": "2.48 to 2.64", "species N": [1.95]}, "height_over_the_clean_face's_outermost_heavy_atom_ang": 0.1, "binding_energy_eV": {"r²SCAN": 932.67, "RPBE": 932.7, "PBEsol": 932.71}, "shifts": [{"from": "the substrate's own line", "eV": {"r²SCAN": -0.13, "RPBE": -0.11, "PBEsol": -0.1}, "initial-state_part_in_r²SCAN_eV": 0.03, "final-state_part_in_r²SCAN_eV": -0.16}], "in_r²SCAN": {"bader_charge_without_and_with_the_hole_e": [0.17, 0.65], "correction_for_the_hole's_images_already_included_eV": 0.0}}], "agreement_of_the_functionals": {"shifts_whose_sign_they_agree_on": 2, "shifts_whose_sign_they_disagree_on": 1, "their_mean_span": "0.31 eV, or 18% of the shifts' mean size"}, "clean_face's_top_atoms'_binding_energies_in_r²SCAN_eV": ["Cu bonded to 9 Cu, 0.0 Å deep: 932.48", "Cu bonded to 12 Cu, 2.0 Å deep: 932.77"], "structure": {"about": "In Å, with z along the outward normal. The atoms with lines are numbered, and the rest of the species and the slab's nearest atoms follow.", "cell_ang": [[10.07, 0.0, 0.0], [-5.035, 8.721, 0.0], [0.0, 0.0, 19.0]], "atoms": ["N1 0.00 0.00 0.00", "F2 -1.08 0.63 0.76", "Cu3 0.75 1.09 -1.43", "F 0.83 -0.48 1.04", "Cu -0.57 -1.20 -1.43", "Cu -1.88 1.09 -1.52", "Cu 1.97 3.25 -1.51", "Cu 1.95 1.77 -3.51", "Cu 3.24 1.05 -1.52", "Cu -0.56 3.25 -1.52", "Cu -0.54 1.76 -3.52", "Cu 0.71 -0.41 -3.52", "Cu 2.02 -1.17 -1.54", "Cu -3.10 -1.14 -1.52", "Cu 0.71 3.95 -3.54", "Cu 3.23 -0.41 -3.54"]}, "run_times": ["the ground state of a slab in VASP, in PBEsol and then RPBE and then r²SCAN (67 atoms): 1,739 s on 16 vCPUs (AMD EPYC).", "a core hole of a slab in VASP, in PBEsol and then RPBE and then r²SCAN, 3 runs (67 atoms): 1,799 to 2,335 s each on 16 vCPUs (AMD EPYC, Intel Xeon)."]}